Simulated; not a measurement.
{"formula": "ScMgPdIn", "space_group": "F-43m", "property": "plasma frequency and Fermi velocity", "method": {"name": "r²SCAN", "program": "The DFT code and BoltzTraP2 26.3.1", "known_error": "In our tests on 28 metals, its plasma frequencies missed the measured ones by 13% in the median and were mostly too high, most of all in the magnets Fe and FeSn, at 1.7 and 2.6 times the measured."}, "notes": ["BoltzTraP2 interpolated the bands from 256 irreducible k-points. The sums over the Fermi surface are at 300 K, without spin–orbit coupling. The plasma frequency is Drude's, unscreened. All electrons are taken to have one mean free path λ, which isn't calculated. Correlations that make electrons heavier are left out."], "values": {"plasma_frequency_eV": 2.46, "rms_fermi_velocity_1e5_m_per_s": 3.77, "resistivity_times_mean_free_path_1e-16_ohm_m2": 32.0}, "structure": {"cell": {"a": 6.667}, "sites": [["Sc", "4a", 0, 0, 0], ["Mg", "4c", 0.25, 0.25, 0.25], ["Pd", "4d", 0.75, 0.75, 0.75], ["In", "4b", 0.5, 0.5, 0.5]], "relaxed_in": "r²SCAN", "starting_structure": "a calculated one from the Open Quantum Materials Database"}, "ground_state": {"method": "r²SCAN", "program": "dft", "energy_above_hull_meV_per_atom": 89, "magnetic_order": "none"}, "notes_on_the_results": {"notes": ["On their own k-mesh, these sums have 0.30 states per eV and atom at the Fermi level."]}, "run_times": {"this_property": ["r²SCAN single point with band energies, 5 runs (4 atoms, 9×9×9 k-mesh): from 8 s (bands at 45 k-points) to 41 s (bands at 320 k-points) on 4 vCPUs (Intel Xeon), summing to 94 s.", "BoltzTraP2, band interpolation and Boltzmann transport, 3 runs (4 atoms, 4 bands): from 4 s (45 irreducible k-points) to 4 s (256 irreducible k-points) on 4 vCPUs (AMD EPYC), summing to 12 s.", "Together these used 7.1 vCPU-minutes."]}}